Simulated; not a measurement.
{"formula": "AgScO2", "space_group": "R-3m", "property": "surface energy and band edges", "of": {"face": "(0 1 -1 5)", "termination": "half a plane of Ag, with O at 0.98 Å beneath it as cut"}, "method": {"name": "r²SCAN on a slab, with HSE06 for the band edges that are marked so", "program": "dft", "known_error": "In our tests on ten faces, ionisation energies were on average 0.4 eV off in HSE06 and 0.8 in r²SCAN, and up to 1.1 and 1.7 too low (MgO), and seven faces' affinities 0.3 and 0.4 eV off on average, and up to 0.9 and 1.2; the surface energy is untested."}, "notes": ["The band edges are the crystal's own, and leave out the face's states in the gap.", "The cut leaves half of one plane on each side, and a face that ends in a whole plane can have very different values.", "The cut breaks 8.1 Sc–O (2.11 Å) and 4.0 Ag–O (2.08 Å) bonds per nm², for the two new faces together.", "The slab is bare and stoichiometric. A learned potential (PET-OMat) chose its cut and starting positions, from which r²SCAN relaxed it, with its middle held. A reconstruction may have been missed.", "The remaining notes are on the crystal's structure and ground state.", "r²SCAN puts Cu's and Ag's filled d levels too high, so such a compound's gap is typically 0.8 to 1.5 eV too narrow, and can close."], "structure": {"cell": {"a": 3.204, "c": 18.604}, "sites": [["Ag", "3a", 0, 0, 0], ["Sc", "3b", 0, 0, 0.5], ["O", "6c", 0, 0, 0.1116]], "relaxed_in": "r²SCAN", "starting_structure": "a calculated one from the Materials Project", "slab": {"atoms": 80, "thickness_A": 22.2, "surface_cell": {"a": 6.41, "b": 7.9, "gamma": 78.3}}}, "values": {"surface_energy_J_per_m2": 1.13, "ionisation_energy_eV": 5.03, "electron_affinity_eV": 2.52, "ionisation_energy_hse06_eV": 5.57, "electron_affinity_hse06_eV": 2.06, "gap_at_face_eV": 2.04, "empty_surface_states_below_conduction_bottom_eV": 0.47, "tensile_surface_stress_averaged_over_directions_N_per_m": 0.5, "outer_atoms_move_out_from_slab_middle_A": {"Ag": -0.64}}, "ground_state": {"method": "r²SCAN", "program": "dft", "energy_above_hull_meV_per_atom": 0, "magnetic_order": "none"}, "run_times": {"this_property": ["The learned potential PET-OMat, first guess at the structure, which DFT may not use (4 atoms): 8 s on 4 vCPUs (Intel Xeon).", "The learned potential PET-OMat, screening and relaxations of candidate slabs, 3 runs (at most 128 atoms): from 20 s (1 face) to 1.8 min (12 faces) on 16 vCPUs, summing to 3.9 min.", "r²SCAN relaxation in a fixed cell, 6 runs (cell with vacuum): from 9 s (32 atoms, 15 k-points, 3 steps) to 43 s (80 atoms, 9 k-points, 4 steps) on 16 vCPUs (AMD EPYC), summing to 2.0 min.", "r²SCAN single point, 7 runs: from 8 s (4 atoms, 240 k-points) to 32 s (28 atoms, 16 k-points, cell with vacuum) on 4 vCPUs (AMD EPYC), summing to 2.0 min.", "r²SCAN single point, 5 runs (cell with vacuum): from 12 s (56 atoms, 4 k-points) to 45 s (80 atoms, 12 k-points) on 16 vCPUs (AMD EPYC), summing to 1.8 min.", "r²SCAN single point with band energies, 3 runs (cell with vacuum): from 27 s (32 atoms, 28 k-points, bands at 28 k-points) to 74 s (80 atoms, 12 k-points, bands at 20 k-points) on 16 vCPUs (AMD EPYC), summing to 2.5 min.", "r²SCAN single point with band energies (4 atoms, 196 k-points, bands at 1 k-point): 5 s on 4 vCPUs (AMD EPYC).", "HSE06 single point with band energies, 2 runs (4 atoms, 196 k-points): 8 s (bands at 1 k-point) and 11 s (bands at 2 k-points) on 16 vCPUs (AMD EPYC).", "HSE06 single point, 3 runs (cell with vacuum): from 2.1 min (24 atoms, 8 k-points) to 76 min (56 atoms, 4 k-points) on 16 vCPUs (AMD EPYC), summing to 81 min.", "Together these used 24 vCPU-hours.", "These runs were for 3 cuts of its faces together."]}}